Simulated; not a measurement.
{"formula": "C5H4ClN3O2", "space_group": "Pnma", "property": "refractive index and optical absorption", "method": {"name": "r²SCAN+rVV10 by independent particles, moved to HSE06's gap, without excitons, local fields, phonons or spin–orbit coupling", "program": "dft", "known_error": "In our tests on three crystals of molecules or rare-gas atoms the refractive index was 6 to 9% too high, partly because their relaxed cells are denser than the measured ones."}, "notes": ["Local fields, which are strong in a molecule or a molecular ion, would lower the index most along its bonds, and can halve the birefringence, though they hardly changed a carbonate's.", "The onsets rest on HSE06's gap, which is too narrow in such crystals, and leave out excitons, which lower a real edge and so take back much of that error, or reverse it. In our two tests, that gap lay 0.3 and 0.4 eV above the measured edge of absorption.", "Coordinates of k are in the reciprocal axes of the conventional cell.", "The remaining notes are on the crystal's structure and ground state.", "In a crystal of molecules, the gap in r²SCAN+rVV10 was typically 35 to 45% narrower than by G₀W₀ in our tests."], "structure": {"cell": {"a": 14.422, "b": 5.954, "c": 7.21}, "sites": [["C", "4c", 0.074, 0.25, 0.0591], ["C", "4c", 0.0918, 0.25, 0.8731], ["C", "4c", 0.1493, 0.25, 0.1848], ["C", "4c", 0.2387, 0.25, 0.1009], ["C", "4c", 0.2468, 0.25, 0.9076], ["H", "4c", 0.0037, 0.25, 0.1116], ["H", "4c", 0.0651, 0.25, 0.4082], ["H", "4c", 0.1821, 0.25, 0.4633], ["H", "4c", 0.3153, 0.25, 0.8464], ["O", "4c", 0.3159, 0.25, 0.3795], ["O", "4c", 0.397, 0.25, 0.1269], ["N", "4c", 0.1318, 0.25, 0.3658], ["N", "4c", 0.1755, 0.25, 0.7922], ["N", "4c", 0.3217, 0.25, 0.2083], ["Cl", "4c", -0.0023, 0.25, 0.7233]], "relaxed_in": "r²SCAN+rVV10", "starting_structure": "a measured one from the Crystallography Open Database"}, "values": {"refractive_index_at_long_wavelengths": 1.9, "electronic_permittivity": 3.61, "refractive_index_at_589_nm": 1.99, "refractive_index_at_589_nm_by_polarisation": {"along a": 2.15, "along b": 1.53, "along c": 2.21}, "birefringence_at_long_wavelengths": 0.591, "birefringence_at_589_nm": 0.684, "abbe_number": 12, "onset_of_direct_absorption_at_1_per_μm_eV": 3.52, "onset_above_band_gap_eV": 0.12, "onset_of_direct_absorption_at_10_per_μm_eV": 3.52, "direct_absorption_at_589_nm_per_μm": 0, "efficiency_of_an_ideal_solar_cell_0.5_μm_thick_by_direct_absorption_percent": 1.1}, "ground_state": {"method": "r²SCAN+rVV10", "program": "dft", "energy_above_hull_meV_per_atom": 429, "magnetic_order": "none"}, "notes_on_the_results": {"notes": ["Every transition is moved up by 0.83 eV, which makes the least direct gap 3.52 eV, as in HSE06. The band gap in HSE06 is 3.39 eV, and without phonons nothing is absorbed between the two.", "The transition across r²SCAN+rVV10's least direct gap, at a point near k = (0, 0.28, 0.44), is weak: its Kane energy 2|p|²/m is 0.12 eV, as a mean over polarisations (0.19 along a, 0.08 along b and 0.10 along c). Several states lie at each end, and the Kane energy is summed over those at one end. The first transition at that point whose mean Kane energy is 1 eV or more lies 0.68 eV higher. But absorption is strong just above that gap, so the transition across the least direct gap doesn't describe the edge.", "Up to 11 eV, the mean ε₂, smoothed by 0.1 eV, has 6 peaks, of which the lowest in energy and the most prominent are 3.7 at 3.7 eV, 4.8 at 4.3 eV, 5.7 at 5.4 eV and 4.4 at 6.1 eV.", "The remaining notes are on the crystal's structure and ground state.", "Its volume ends 7% smaller than in the measured structure from which it began. The calculation leaves out thermal and zero-point expansion."]}, "run_times": {"this_property": ["HSE06 single point with band energies (60 atoms, 18 k-points, bands at 7 k-points): 49 s on 32 vCPUs (Intel Xeon).", "r²SCAN+rVV10 single point with independent-particle optics (60 atoms, 24 k-points, 264 bands, k·p interpolation between the k-points): 42 s on 16 vCPUs (AMD EPYC).", "r²SCAN+rVV10 single point with independent-particle optics (60 atoms, 24 k-points, 1 k-point for the optics, 85 empty bands): 29 s on 16 vCPUs (AMD EPYC).", "Together these used 45 vCPU-minutes."]}}